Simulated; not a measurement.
{"formula": "Hf3TaC4", "space_group": "Cmmm", "property": "electric field gradients and quadrupole couplings", "method": {"name": "r²SCAN", "program": "dft", "known_error": "In our tests on 74 crystals, 83 quadrupole couplings of various elements lay typically 10% from the measured ones, and within 25% four times in five, though small ones can be far off."}, "notes": ["The gradients are for atoms at rest. Vzz is the tensor's principal value of largest size. A coupling is the size of eQVzz/h, for the isotope's tabulated quadrupole moment Q (Stone, IAEA, INDC(NDS)-0833, 2021). A site's number counts its element's sites in the structure's order.", "Spin–orbit coupling is left out, which can move the gradients at and beside Hf and Ta. In our tests it moved some heavy elements' by next to nothing, and Bi's in Bi₂Se₃ by over half."], "caution": "Some of these results are doubtful; see the notes after them.", "values": {"sites": {"Hf1": {"Vzz_1e21_V_per_m2": 3.09, "asymmetry": 0.87, "Vzz_axis": "along a", "isotope": "177Hf", "quadrupole_coupling_size_MHz": 252, "highest_NQR_line_MHz": 49.5}, "Hf2": {"Vzz_1e21_V_per_m2": 2.97, "asymmetry": 0.71, "Vzz_axis": "at 32° to its shortest bond (to C)", "isotope": "177Hf", "quadrupole_coupling_size_MHz": 242, "highest_NQR_line_MHz": 49.0}, "Ta": {"Vzz_1e21_V_per_m2": -4.95, "asymmetry": 0.98, "isotope": "181Ta", "quadrupole_coupling_size_MHz": 379, "highest_NQR_line_MHz": 72.9}, "C1": {"Vzz_1e21_V_per_m2": -0.2, "asymmetry": 0.23}, "C2": {"Vzz_1e21_V_per_m2": 0.11, "asymmetry": 0.13}}}, "structure": {"cell": {"a": 6.501, "b": 9.166, "c": 3.245}, "sites": [["Hf", "2a", 0, 0, 0], ["Hf", "4f", 0.25, 0.25, 0.5], ["Ta", "2b", 0.5, 0, 0], ["C", "4h", 0.2569, 0, 0.5], ["C", "4i", 0, 0.2539, 0]], "relaxed_in": "r²SCAN", "starting_structure": "a calculated one from the Alexandria database"}, "ground_state": {"method": "r²SCAN", "program": "dft", "energy_above_hull_meV_per_atom": 0, "magnetic_order": "none"}, "notes_on_the_results": {"notes": ["At Ta, C1 and C2, a coarser mesh of k-points may change the gradient by up to a quarter, or by 0.04 × 10²¹ V/m² where it is small.", "Where the asymmetry is near 1, Vzz's sign and axis say little."]}, "run_times": {"this_property": ["r²SCAN single point with electric field gradients, 2 runs (8 atoms): 14 s (2,000 k-points) and 15 s (3,888 k-points) on 16 vCPUs (AMD EPYC)."]}}